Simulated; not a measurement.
{"formula": "LaRh2GeSi", "space_group": "I4mm", "property": "plasma frequency and Fermi velocity", "method": {"name": "r²SCAN", "program": "The DFT code and BoltzTraP2 26.3.1", "known_error": "In our tests on 28 metals, its plasma frequencies missed the measured ones by 13% in the median and were mostly too high, most of all in the magnets Fe and FeSn, at 1.7 and 2.6 times the measured."}, "notes": ["BoltzTraP2 interpolated the bands from 210 irreducible k-points. The sums over the Fermi surface are at 300 K, without spin–orbit coupling. The plasma frequency is Drude's, unscreened. All electrons are taken to have one mean free path λ, which isn't calculated. Correlations that make electrons heavier are left out."], "structure": {"cell": {"a": 4.153, "c": 10.524}, "sites": [["La", "2a", 0, 0, 0], ["Rh", "4b", 0, 0.5, 0.2443], ["Ge", "2a", 0, 0, 0.3742], ["Si", "2a", 0, 0, 0.6335]], "relaxed_in": "r²SCAN", "starting_structure": "a calculated one from the Open Quantum Materials Database"}, "values": {"plasma_frequency_eV": 3.96, "rms_fermi_velocity_1e5_m_per_s": 4.78, "resistivity_times_mean_free_path_1e-16_ohm_m2": 16.4, "lowest_plasma_frequency_eV": 3.3, "highest_plasma_frequency_eV": 5.02, "resistivity_times_mean_free_path_along_best_axis_1e-16_ohm_m2": 11.0, "resistivity_times_mean_free_path_along_worst_axis_1e-16_ohm_m2": 21.8}, "ground_state": {"method": "r²SCAN", "program": "dft", "energy_above_hull_meV_per_atom": 0, "magnetic_order": "none"}, "notes_on_the_results": {"notes": ["The plasma frequency is 3.30 eV in the ab plane and 5.02 along c, with a root mean square of 3.96. On their own k-mesh, these sums have 0.48 states per eV and atom at the Fermi level.", "The resistivity times λ is 21.8 × 10⁻¹⁶ Ω m² in the ab plane and 11.0 along c, with a harmonic mean of 16.4."]}, "run_times": {"this_property": ["r²SCAN single point with band energies, 3 runs (5 atoms, 512 k-points): from 11 s (bands at 89 k-points) to 26 s (bands at 320 k-points) on 4 vCPUs (AMD EPYC), summing to 52 s.", "BoltzTraP2, band interpolation and Boltzmann transport, 2 runs (5 atoms, 6 bands): 7 s (210 irreducible k-points) and 8 s (89 irreducible k-points) on 4 vCPUs (Intel Xeon).", "Together these used 4.5 vCPU-minutes."]}}